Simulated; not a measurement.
{"formula": "Au3InGa7", "space_group": "R-3c", "property": "Mössbauer parameters", "of": {"nucleus": "197Au"}, "method": {"name": "r²SCAN", "program": "dft", "known_error": "Those of linear gold(I) were 11 to 38% too small, and those of square-planar gold(III) up to 1.9 mm/s off, most of all where the measured one is near zero."}, "notes": ["Spin–orbit coupling is left out, which can move the gradients at and beside Au and In. In our tests it moved some heavy elements' by next to nothing, and Bi's in Bi₂Se₃ by over half.", "The line was fitted to shifts from −1.47 to +2.45 mm/s, so one outside that range may be further off."], "values": {"sites": {"Au": {"isomer_shift_mm_per_s": null, "quadrupole_splitting_mm_per_s": 1.6, "Vzz_1e21_V_per_m2": 14.1, "asymmetry": 0.69, "Vzz_axis": "at 90° to its shortest bond (to Ga)"}}}, "structure": {"cell": {"a": 8.26, "c": 21.029}, "sites": [["Au", "18e", 0.3151, 0, 0.25], ["In", "6b", 0, 0, 0], ["Ga", "6a", 0, 0, 0.25], ["Ga", "36f", 0.01, 0.2031, 0.1333]], "relaxed_in": "r²SCAN", "starting_structure": "a calculated one from the Alexandria database"}, "ground_state": {"method": "r²SCAN", "program": "dft", "energy_above_hull_meV_per_atom": 83, "magnetic_order": "none"}, "notes_on_the_results": {"notes": ["The parameters are for atoms at rest. Velocities are for the γ ray of 77.3 keV. The splitting has the sign of eQVzz, for the ground level's tabulated quadrupole moment Q of +547 mb (Stone, IAEA, INDC(NDS)-0833, 2021).", "At Au the isomer shift comes out as +3.57 mm/s.", "By Löwdin's projections in the DFT code, Au's d orbitals hold 9.52 electrons, and dxy + dx²−y² − (dxz + dyz)/2 − dz² is −0.08, with z along the axis of Vzz. These counts move charge from anions to cations, so they compare only between sites with like neighbours, and to about 0.03 electron. A positive imbalance makes Vzz more positive, but uneven p orbitals, which aren't counted, often outweigh it.", "The isomer shift is against a source in Pt, from the density at the nucleus by a straight line that is fitted to the measured shifts of 12 sites. It misses those by nearly a fifth of their range, so the shift isn't given as a value."]}, "run_times": {"this_property": ["r²SCAN single point with electric field gradients (22 atoms, 448 k-points): 2.2 min on 4 vCPUs (Intel Xeon).", "r²SCAN single point with electric field gradients on a coarser k-mesh as a check (22 atoms, 6×6×6 k-mesh): 35 s on 4 vCPUs (Intel Xeon).", "r²SCAN single point (22 atoms, 6×6×6 k-mesh): 36 s on 16 vCPUs (Intel Xeon).", "Together these used 21 vCPU-minutes."]}}